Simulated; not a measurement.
{"formula": "EuSnP", "space_group": "P4/nmm", "property": "Bader charges", "method": {"name": "r²SCAN+rVV10, with Bader's analysis of the density", "program": "our DFT code", "known_error": "In our tests on over 100 crystals, our DFT code's and VASP's mean charges of an element differed by 0.01 e in the median, and by about 0.3 e at most, in perchlorates, where our DFT code's match a calculation with all the electrons."}, "notes": ["A Bader charge is not an oxidation state: in a salt it's usually smaller, and in an alloy it also counts how the atoms share the space.", "Our own script averages the atoms' charges, and gives any maximum of the density on a bond between two like atoms of a non-metal or metalloid to those atoms.", "Electrons between the atoms, as in an electride, count as an atom's unless the density has a maximum there.", "The values leave out spin–orbit coupling.", "The remaining notes are on the crystal's structure and ground state.", "r²SCAN puts Eu's filled 4f levels too high, which narrows the gap of a compound of divalent Eu or closes it, and its volume can be 5% too small. It also binds trivalent Eu too weakly, by about 0.6 eV for each Eu atom beyond its usual error, in our test against measurement."], "caution": "The crystal's structure or ground state is in some doubt; see the notes after the results.", "structure": {"origin_choice": 2, "cell": {"a": 4.246, "c": 8.662}, "sites": [["Eu", "2c", 0.25, 0.25, 0.1695], ["Sn", "2c", 0.25, 0.25, 0.5481], ["P", "2c", 0.25, 0.25, 0.8352]], "relaxed_in": "r²SCAN+rVV10", "starting_structure": "a measured one from the Crystallography Open Database"}, "values": {"mean_charges_e": {"Eu": 1.45, "Sn": 0.03, "P": -1.48}, "mean_basin_volumes_Å3": {"Eu": 20.0, "Sn": 27.7, "P": 30.4}}, "ground_state": {"method": "r²SCAN+rVV10", "program": "our DFT code", "energy_above_hull_meV_per_atom": 0, "magnetic_order": "ferromagnetic"}, "notes_on_the_results": {"notes": ["The remaining notes are on the crystal's structure and ground state.", "Spin–orbit coupling takes the ground state's density of states at the Fermi level from 0.58 to 0.77 per eV per atom. So large a change may come from a sharp peak, and is then unreliable.", "r²SCAN+rVV10 can choose the wrong magnetic order in a metal."]}, "run_times": {"this_property": ["Our DFT code, r²SCAN+rVV10 single point with Bader charges (6 atoms, 512 k-points, spin-polarised): 38 s on 4 vCPUs (AMD EPYC)."]}}